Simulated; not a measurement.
{"formula": "Cs3U3SnSe8", "space_group": "R-3m", "property": "band gap", "method": {"name": "HSE06, without phonons or spin–orbit coupling", "program": "dft", "known_error": "We have no test on such magnets, and in our tests on four magnetic dioxides of actinides HSE06 missed the measured gap by 0.3 eV on average."}, "notes": ["The least direct gap is taken within one spin.", "HSE06's band edges were sought on its k-mesh, at points where the ground state's bands lie at or near their edges, and where its own levels pointed to a narrower gap. So a place that symmetry doesn't fix is usually taken from those bands, and is only rough.", "HSE06 with spin–orbit coupling isn't set up here for magnets.", "Spin–orbit coupling, which is left out, splits a partly filled f shell, and may change this gap markedly.", "Coordinates of k are in the reciprocal axes of the conventional cell.", "The remaining notes are on the crystal's structure and ground state.", "A partly filled 5f shell has several states in r²SCAN, and a calculation can end in one that is up to 0.1 eV per atom above the lowest, with another gap and another ranking of the magnetic orders.", "The ground state's moments on uranium are the spins alone, without the orbital moments that spin–orbit coupling brings. The real moments on uranium, and their order, may be quite different, or they may vanish.", "r²SCAN puts the filled 5f levels of uranium too high and the empty ones too low, which can close a gap, and then makes its magnetic order unreliable.", "r²SCAN+rVV10 can give a metal moments that are too large, or that the real one lacks, and can choose the wrong order."], "caution": "Some of these results are doubtful; see the notes after them.", "structure": {"cell": {"a": 8.538, "c": 24.927}, "sites": [["Cs", "9d", 0.5, 0, 0.5], ["U", "9e", 0.5, 0, 0], ["Sn", "3a", 0, 0, 0], ["Se", "6c", 0, 0, 0.271], ["Se", "18h", 0.1592, 0.8408, 0.6049]], "relaxed_in": "r²SCAN+rVV10", "starting_structure": "a calculated one from the Alexandria database"}, "values": {"band_gap_eV": 0.73, "gap_type": "indirect", "valence_top_at": "Γ", "conduction_bottom_at": "zone-boundary point k = (0.5, 0, 0.5)", "least_direct_gap_eV": 0.85, "least_direct_gap_at": "near k = (0.4, 0.2, 0.5)", "band_gap_with_spin_orbit_eV": null}, "ground_state": {"method": "r²SCAN+rVV10", "program": "dft", "energy_above_hull_meV_per_atom": 5, "band_gap_eV": 0.0, "band_gap_with_spin_orbit_eV": 0.0, "magnetic_order": "ferromagnetic", "kind_of_order_is_decided_in_this_method": false}, "notes_on_the_results": {"notes": ["Both edges belong to the majority spin.", "HSE06's state is the lower of two that were found with the d or f orbitals filled differently, by 20 meV per atom.", "The structure was relaxed as a metal's, since r²SCAN+rVV10 leaves it no gap.", "The remaining notes are on the crystal's structure and ground state.", "The magnetic order is undecided, since the lowest states are too close to rank with confidence."]}, "run_times": {"this_property": ["HSE06 single point with band energies, 3 runs (15 atoms, 50 k-points, spin-polarised): from 15 min (bands at 4 k-points) to 2.2 h (bands at 18 k-points) on 32 vCPUs (Intel Xeon), summing to 4.1 h.", "PBEsol+U single point, 2 runs (15 atoms, 9 k-points, spin-polarised): 31 s to 2.2 min each on 4 vCPUs (Intel Xeon).", "PBEsol+U search for the lowest filling of the orbitals (15 atoms, 9 k-points, spin-polarised, light settings): 18 min on 4 vCPUs (Intel Xeon).", "Together these used 134 vCPU-hours."]}}